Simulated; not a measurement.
{"what": "The least recoil energy that knocks HfF₄ off a surface, as in sputtering and in the ion step of plasma atomic layer etching", "surface": "a rearranged form of bare monoclinic HfO₂(001), then modified (O replaced by 2 F: 12 in the cell, or 11.4 per nm²)", "kick": "It's given to the group HfF₄, led by its Hf, with ligands that it shared with its neighbours, along the outward normal. All its atoms get the same velocity, whereas a real collision usually hits one. Of a recoil of the Hf alone, only 70% would be the motion of the group as a whole, so its threshold could be quite different.", "series": "Other records change the material, its ending, the modifier, its coverage, the kicked atoms or the angle.", "method": "Born–Oppenheimer molecular dynamics in plane-wave PAW DFT, with r²SCAN in VASP, a cutoff of 400 eV and no dipole correction. It has Γ alone, Gaussian smearing of 0.08 eV, whose free energy it follows, and the PAW files F, Hf_pv and O.", "search": "The kicked atoms are given one common velocity, and the rest start still, at 0 K. Velocity Verlet moves them on VASP's forces, with no thermostat and a time step that keeps each move under about 0.1 Å. As bonds stretch, the electrons are solved again from spin-polarised starts, and a lower state is taken. A trial near the threshold then goes back to about where that state became the lower. The energy that it still gains is added to the outward motion of the kicked atoms and their ligands. A trial ends once the leading atom has turned back, or has come clear, with whatever it carries, by 2.5 Å more than the covalent radii's sum and at least 4 Å, or by 0.8 Å less once it's over the whole slab and pulled by under 0.2 eV/Å. One that does neither in 1.6 ps or 700 steps, or that nears the slab's next image, counts as not leaving. One that is clear counts as leaving if it has energy to spare. That is its kinetic energy along the normal, less the binding that remains and the numerical drift of the total energy, of which a hot molecule, or one with atoms that weren't kicked, is charged only its rise's share. The binding comes from the slab and the fragment calculated apart, each neutral and as it stands. Kicks are tried until one that takes it off and one that doesn't lie within 6%. That assumes that a stronger kick never does less, which can fail where the atom runs into others or can take them with it. Where that seemed likely, a weaker kick was tried too.", "limits": "This is one site and one direction, and counts only the first flight. What leaves is taken to be neutral, and the electrons stay in their lowest state that was found. Their total spin is free to change, which a real flight may be too quick for, and would then cost more. There are no vibrations, which would spread the threshold, and no spin–orbit coupling, which would lower it for a heavy open-shell atom. It isn't the ion energy at which sputtering begins, since an ion passes on only part of its energy, and that has to be turned outwards.", "check_against_measurements": "Three thresholds in r²SCAN were checked against electron-beam damage. A threshold's largest part is the energy to free an atom, which was checked by 24 elements' cohesive energies, without zero-point or spin–orbit terms. In r²SCAN those are a mean of 0.36 eV (6%) off, and the differences between elements 0.51 eV (25%), of which 94% have the right sign. The three thresholds meet the marks that were set beforehand, and those differences miss theirs, of 20%. Neither check has a surface of this sort, so it's unchecked.", "slab": "Hf₃₂F₂₄O₅₂, over 106 Å². The slab was cut from the bulk crystal, with 4 trilayers, of which the lowest is held. Its back is bare and relaxed. All that, and any count in its name, describes the surface as it was first made. A further search with nothing added, on learned potentials and then in DFT, found a rearranged form, which is the start here. Its energy against the first, in eV a cell, is -0.35 in r²SCAN+rVV10, -0.07 in RPBE and -0.15 in rev-vdW-DF2. Back bonds broken: 2 Hf–O. New ones: 2 Hf–O. A real surface needn't have this form. The modified layer is the lowest, in r²SCAN+rVV10 in our DFT code, of those that learned potentials proposed after 20,432 trial structures. A plasma leaves a layer that is less ordered, and often thicker. Its lattice is r²SCAN+rVV10's, from our DFT code. Its free atoms were relaxed in r²SCAN in VASP, to a largest force of 0.04 eV/Å.", "threshold_in_r²SCAN": {"eV": 18.6, "between_eV": [18.1, 19.1], "found": "as the middle of those two kicks, to within 2.7%", "the_Hf_leaves_just_above_it_as": "HfF₄", "ratio_to_the_frozen_removal_energy": 1.39}, "the_kicked_atoms": {"about": "In r²SCAN, before the kick. Bonds are judged by distance, up to 1.25 times the covalent radii's sum, but none is counted between a compound's cations, and only one for an H on a non-metal. Bader's charges scatter by about 0.1 e between like atoms.", "kicked_mass_Da": 254.5, "depth_of_the_Hf_under_the_highest_atom_Å": 1.22, "bonds_to_the_rest_Å": {"Hf–O": [2.01, 2.05], "Hf–F": [2.15], "F–Hf": [2.08, 2.09, 2.13, 2.21]}, "bonds_within_the_group_Å": {"Hf–F": [2.02, 2.06, 2.1, 2.11]}, "Bader_charges_e": {"the_kicked_Hf": 2.73, "the_whole_group": -0.21, "mean_of_the_atoms_that_hold_it": {"F": -0.78, "Hf": 2.72, "O": -1.25}}, "the_slab's_gap_on_these_k_points_eV": 4.33}, "frozen_removal_energy": {"about": "The energy to take the kicked atoms far away with every atom frozen, theirs and the slab's, as single points on the r²SCAN structure. The slab and the free atoms are each neutral, and each the lowest that a few starting spins led to. The other methods start from r²SCAN's electronic states, and only rVV10 has long-range dispersion. Nothing relaxes, so it's more than a desorption energy.", "eV": {"r²SCAN": 13.43, "r²SCAN+rVV10": 14.06, "PBEsol": 12.5, "RPBE": 9.93, "HSE06": 13.02}, "the_methods": "agree that it costs energy", "spread_eV": 4.13, "spread_%_of_r²SCAN's": 30.7, "moments_in_r²SCAN_μB": {"free HfF₄": 0, "the slab that is left": 0.0}}, "trials_in_r²SCAN": [{"kick_eV": 18.1, "outcome": "the Hf turned back", "after_fs": 558, "steps_calculated": 208, "highest_rise_of_the_group's_centre_Å": 6.37, "drift_of_the_total_energy_%_of_the_kick": 6.4}, {"kick_eV": 19.1, "outcome": "HfF₄ leaves", "after_fs": 456, "steps_calculated": 179, "highest_rise_of_the_group's_centre_Å": 7.52, "binding_that_remains_eV": 0.05, "spare_eV": 0.99, "drift_of_the_total_energy_%_of_the_kick": 5.4}], "the_slowest_flight_that_left": {"about": "In r²SCAN, after the kick of 19.1 eV. The rise, the kinetic energy and the pull are along the normal, for the centre of mass of the kicked atoms with any ligands that hung on them, less any that have broken away. Their moment is that within the PAW spheres, which hold only part of it.", "columns": ["fs", "rise_Å", "kinetic_energy_eV", "the_cell's_potential_energy_eV", "pull_back_eV_per_Å", "moment_μB"], "rows": [[14.78, 0.55, 16.22, 2.41, 7.69, 0.0], [29.65, 1.04, 12.74, 4.48, 6.17, 0.0], [47.9, 1.57, 10.03, 6.32, 4.29, 0.0], [64.85, 2.01, 8.31, 8.11, 3.21, 0.0], [85.54, 2.51, 6.97, 9.28, 2.34, 0.0], [108.88, 3.02, 5.79, 9.94, 2.32, 0.0], [134.59, 3.53, 4.5, 10.31, 2.53, 0.0], [164.08, 4.04, 3.35, 10.75, 1.84, 0.0], [195.78, 4.5, 2.46, 11.34, 1.51, 0.0], [235.88, 5.03, 2.17, 11.37, 0.23, 0.0], [275.18, 5.52, 1.98, 12.47, 0.43, 0.0], [316.13, 6.01, 1.74, 12.77, 0.5, 0.0], [363.11, 6.53, 1.49, 13.84, 0.25, 0.0], [410.8, 7.03, 1.48, 13.24, -0.26, 0.0], [456.25, 7.52, 14.74, -0.06, 0.0]], "hardest_pull_eV_per_Å": 7.7, "at_a_rise_of_Å": 0.63, "as_HfF₄_comes_clear": {"angle_from_the_normal_deg": 28, "kinetic_energy_of_its_sideways_motion_eV": 0.44, "kinetic_energy_of_its_rotation_and_vibration_eV": 0.87, "kinetic_energy_of_the_slab_eV": 2.55, "largest_move_of_an_atom_of_the_slab_Å": 4.91}}, "tests_of_the_method": {"The frozen removal energy in r²SCAN on a shifted 2×2 mesh": {"eV": 13.44, "difference_eV": 0.01, "difference_%": 0.1}}, "structure": {"about": "In Å, with atoms counted from 0.", "cell": [[10.179, 0.0, 0.0], [0.0, 10.368, 0.0], [0.0, 0.0, 24.6]], "symbols": ["O", "O", "O", "O", "O", "O", "O", "O", "Hf", "Hf", "Hf", "Hf", "Hf", "Hf", "Hf", "Hf", "O", "O", "O", "O", "O", "O", "O", "O", "O", "O", "Hf", "Hf", "O", "O", "O", "O", "Hf", "Hf", "O", "O", "Hf", "Hf", "O", "F", "F", "F", "O", "O", "Hf", "Hf", "O", "O", "O", "O", "Hf", "Hf", "O", "O", "Hf", "Hf", "O", "F", "F", "F", "F", "F", "F", "O", "O", "Hf", "Hf", "O", "O", "O", "O", "Hf", "Hf", "O", "O", "Hf", "Hf", "O", "F", "F", "F", "F", "O", "O", "Hf", "Hf", "O", "O", "O", "O", "Hf", "Hf", "O", "O", "Hf", "Hf", "O", "F", "F", "F", "F", "F", "F", "F", "F", "F", "F", "F"], "positions": [[4.043, 3.686, 2.0], [4.043, 8.87, 2.0], [9.132, 3.686, 2.0], [9.132, 8.87, 2.0], [1.29, 1.035, 2.263], [1.29, 6.219, 2.263], [6.38, 1.035, 2.263], [6.38, 6.219, 2.263], [2.806, 4.949, 2.895], [2.806, 10.134, 2.895], [7.896, 4.949, 2.895], [7.896, 10.134, 2.895], [0.106, 2.399, 3.099], [0.106, 7.583, 3.099], [5.196, 2.399, 3.099], [5.196, 7.583, 3.099], [1.55, 3.67, 3.667], [1.55, 8.854, 3.667], [6.64, 3.67, 3.667], [6.64, 8.854, 3.667], [3.633, 1.3, 3.998], [3.633, 6.484, 3.998], [8.723, 1.3, 3.998], [8.723, 6.484, 3.998], [3.936, 3.981, 4.56], [0.788, 1.744, 5.085], [2.464, 2.874, 5.48], [4.746, 0.222, 5.797], [1.399, 4.442, 6.122], [3.175, 1.312, 6.773], [3.637, 3.828, 7.132], [0.352, 0.796, 7.748], [2.079, 5.041, 8.116], [4.334, 2.322, 8.392], [2.847, 1.375, 9.362], [6.218, -0.32, 10.141], [1.803, 1.343, 11.144], [4.883, -1.231, 11.329], [0.254, 2.267, 10.256], [6.249, 3.202, 8.162], [3.65, 4.025, 9.576], [5.849, 0.191, 12.532], [3.936, 9.165, 4.56], [0.788, 6.928, 5.085], [2.464, 8.058, 5.48], [4.746, 5.407, 5.797], [1.399, 9.626, 6.122], [3.175, 6.496, 6.773], [3.637, 9.013, 7.132], [0.352, 5.981, 7.748], [2.079, 10.225, 8.116], [4.334, 7.506, 8.392], [2.847, 6.559, 9.362], [6.218, 4.865, 10.141], [1.803, 6.527, 11.144], [4.883, 3.953, 11.329], [0.254, 7.451, 10.256], [6.249, 8.387, 8.162], [3.65, 9.209, 9.576], [3.385, 5.28, 11.835], [3.255, 2.693, 11.809], [5.849, 5.376, 12.532], [5.986, 2.782, 12.551], [9.025, 3.981, 4.56], [5.877, 1.744, 5.085], [7.554, 2.874, 5.48], [9.835, 0.222, 5.797], [6.489, 4.442, 6.122], [8.265, 1.312, 6.773], [8.727, 3.828, 7.132], [5.442, 0.796, 7.748], [7.169, 5.041, 8.116], [9.423, 2.322, 8.392], [7.937, 1.375, 9.362], [11.307, -0.32, 10.141], [6.893, 1.343, 11.144], [9.972, -1.231, 11.329], [5.343, 2.267, 10.256], [11.339, 3.202, 8.162], [8.739, 4.025, 9.576], [8.474, 0.096, 11.835], [8.345, -2.491, 11.809], [9.025, 9.165, 4.56], [5.877, 6.928, 5.085], [7.554, 8.058, 5.48], [9.835, 5.407, 5.797], [6.489, 9.626, 6.122], [8.265, 6.496, 6.773], [8.727, 9.013, 7.132], [5.442, 5.981, 7.748], [7.169, 10.225, 8.116], [9.423, 7.506, 8.392], [7.937, 6.559, 9.362], [11.307, 4.865, 10.141], [6.893, 6.527, 11.144], [9.972, 3.953, 11.329], [5.343, 7.451, 10.256], [11.339, 8.386, 8.162], [11.075, 2.782, 12.551], [3.385, 0.096, 11.835], [8.345, 2.693, 11.809], [10.939, 5.376, 12.532], [8.474, 5.28, 11.835], [11.075, -2.402, 12.551], [10.939, 0.191, 12.532], [3.255, -2.491, 11.809], [8.739, -1.16, 9.576], [5.986, -2.402, 12.551]], "held_atoms": [0, 1, 2, 3, 4, 5, 6, 7, 8, 9, 10, 11, 12, 13, 14, 15, 16, 17, 18, 19, 20, 21, 22, 23], "kicked_atoms": [37, 107, 99, 41, 105], "direction_of_the_kick": [0, 0, 1], "moves_of_over_0.2_Å_by_the_end_of_the_trial_at_19.1_eV": {"O 28": [-0.25, -0.07, 0.0], "O 30": [-0.18, 0.08, 0.11], "Hf 32": [-0.19, 0.08, -0.12], "Hf 33": [-0.3, -0.09, -0.07], "O 34": [-0.08, -0.26, 0.04], "O 35": [0.93, 1.4, 4.62], "Hf 37": [1.03, 1.87, 7.78], "O 38": [-0.06, -0.13, 0.15], "F 39": [-0.37, -0.21, 0.68], "F 40": [0.16, -0.48, 0.3], "F 41": [1.1, -0.21, 8.07], "O 48": [0.0, -0.03, 0.23], "Hf 50": [-0.2, -0.32, 0.15], "Hf 51": [-0.13, -0.02, 0.26], "O 52": [-0.17, -0.19, 0.05], "O 53": [-0.06, -0.16, 0.4], "Hf 54": [-0.28, -0.19, 0.02], "Hf 55": [0.02, -0.32, 0.38], "O 56": [-0.29, -0.04, 0.18], "F 57": [-0.34, 0.4, 0.62], "F 58": [-0.62, -0.29, 0.2], "F 59": [-0.37, -0.22, 0.12], "F 60": [0.22, -0.61, 0.17], "F 61": [-0.37, 0.27, 0.21], "F 62": [0.13, 0.71, 1.06], "O 67": [-0.34, -0.47, 0.41], "O 69": [-0.27, -0.19, 0.29], "Hf 71": [-0.3, -0.33, 0.33], "Hf 72": [-0.1, -0.15, 0.2], "O 73": [0.07, -0.31, -0.01], "O 74": [-0.38, -0.09, 0.09], "Hf 75": [0.38, 0.47, 2.04], "Hf 76": [-0.26, 0.05, 0.12], "O 77": [0.53, -0.21, 1.27], "F 79": [-0.3, -0.32, 0.33], "F 80": [-0.03, 0.13, 0.47], "F 81": [-0.61, 0.04, 0.47], "O 86": [-0.14, -0.23, 0.11], "Hf 91": [-0.32, -0.13, 0.11], "O 92": [-0.22, -0.21, 0.06], "O 93": [-0.32, -0.02, -0.01], "Hf 94": [-0.24, -0.09, 0.07], "O 96": [-0.3, -0.23, 0.32], "F 97": [-0.34, -0.15, 0.12], "F 98": [0.36, -0.04, -0.1], "F 99": [0.76, 1.21, 7.31], "F 100": [0.61, 0.28, 1.47], "F 101": [-0.24, -0.13, 0.1], "F 105": [3.31, 2.25, 5.81], "F 106": [-0.46, -0.22, 0.27], "F 107": [-0.15, 5.0, 6.4]}}, "run_times": ["r²SCAN relaxation in VASP (108 atoms): 1,301 s on 32 vCPUs (AMD EPYC).", "single point in VASP (r²SCAN), 5 runs (103 to 108 atoms): 94 to 420 s each on 32 vCPUs (AMD EPYC, Intel Xeon).", "single points of a free atom or molecule in VASP, in several spin states (r²SCAN), 2 runs (5 atoms): 111 to 171 s each on 16 vCPUs (AMD EPYC, Intel Xeon).", "a leg of a r²SCAN trajectory in VASP, 6 runs (108 atoms): 561 to 4,782 s each on 32 vCPUs (AMD EPYC).", "single points in VASP (r²SCAN, r²SCAN+rVV10, PBEsol, RPBE), 2 runs (103 to 108 atoms): 156 to 211 s each on 32 vCPUs (AMD EPYC).", "single points of a free atom or molecule in VASP, in several spin states (r²SCAN, r²SCAN+rVV10, PBEsol, RPBE) (5 atoms): 158 s on 16 vCPUs (AMD EPYC).", "r²SCAN single point in VASP, with Bader's charges by critic2 (108 atoms): 147 s on 32 vCPUs (Intel Xeon).", "single points in VASP (r²SCAN, HSE06), 2 runs (103 to 108 atoms): 705 to 953 s each on 32 vCPUs (AMD EPYC).", "single points of a free atom or molecule in VASP, in several spin states (r²SCAN, HSE06) (5 atoms): 120 s on 16 vCPUs (Intel Xeon)."]}